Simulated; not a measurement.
{"formula": "Ba6Sb2PBr3", "space_group": "C2/m", "property": "orbital make-up of the electronic states", "method": {"name": "r²SCAN+rVV10, with Löwdin's projections of the states", "program": "our DFT code", "known_error": "In our tests on 61 crystals, our DFT code and VASP agreed within 0.05 eV on a centre and 1 point on a share nine times in ten, but another choice of orbitals often changes a share by 10 to 60% of itself, and typically moves a centre by 0.1 eV, or by 0.3 for an early metal's d and 0.7 for a metal's p."}, "notes": ["Our DFT code projects the states on free atoms' orbitals, made orthogonal by Löwdin's method, and our own script averages over energy, so counts and shares are approximate.", "A shell's centre is the mean energy of the middle 80% of its filled states, over all its element's atoms, and its marks are the means around their 10% and 90% points. Its count includes its share of the bonds, so a formally empty shell has one too.", "Energies are from the valence-band top, and states are counted down to −17 eV. A shell may have gaps between its marks, so its centre is a mean and needn't be a level. Weight in a distant band can pull a mark far out, and the centre too.", "The shares of the highest filled and the lowest empty state are means over any states that are degenerate with them. Those within 0.3 eV can differ, since a flatter band nearby can outweigh that state.", "The rest of the states lies in shells that aren't named, such as most elements' outer s, or in no orbital, as between the atoms. Most metals' empty p shells aren't projected on, so their neighbours' counts and shares take in part of that weight.", "The empty d shell of Ba is projected on for the shares, and not for the counts.", "The d shell of Ba is wide enough to take in part of the neighbours' states, so its weight in the filled states can be too high.", "These states are calculated without spin–orbit coupling, which would split Ba 5p, Br 4p and Sb 5p.", "The remaining notes are on the crystal's structure and ground state.", "Without spin–orbit coupling, a narrow gap in r²SCAN+rVV10 of a compound of Sb, Te, Hg or Tl can be too wide as well as too narrow."], "structure": {"cell": {"a": 8.479, "b": 14.684, "c": 8.234, "beta": 110.12}, "sites": [["Ba", "4i", 0.2414, 0, 0.7744], ["Ba", "8j", 0.2349, 0.1586, 0.2287], ["Sb", "4g", 0, 0.333, 0], ["P", "2a", 0, 0, 0], ["Br", "2d", 0, 0.5, 0.5], ["Br", "4h", 0, 0.1668, 0.5]], "relaxed_in": "r²SCAN+rVV10", "starting_structure": "a calculated one from the Alexandria database"}, "values": {"filled_shells": {"Ba 5p": {"electrons_per_atom": 6.0, "centre_eV": -13.21, "lower_mark_eV": -13.4, "upper_mark_eV": -13.1}, "Sb 5s": {"electrons_per_atom": 1.8, "centre_eV": -7.27, "lower_mark_eV": -7.9, "upper_mark_eV": -7.2}, "Sb 5p": {"electrons_per_atom": 5.0, "centre_eV": -0.43, "lower_mark_eV": -1.1, "upper_mark_eV": -0.1}, "P 3p": {"electrons_per_atom": 5.0, "centre_eV": -0.68, "lower_mark_eV": -1.0, "upper_mark_eV": -0.3}, "Br 4p": {"electrons_per_atom": 5.8, "centre_eV": -4.34, "lower_mark_eV": -4.6, "upper_mark_eV": -4.2}}, "shares_within_0.3_eV_of_the_valence_band_top_percent": {"Sb 5p": 60, "Ba 5d": 28, "P 3p": 7, "Br 4p": 1, "the rest": 4}, "shares_within_0.3_eV_of_the_conduction_band_bottom_percent": {"Ba 5d": 94, "Sb 5p": 1, "Br 4p": 1, "the rest": 4}, "shares_of_the_highest_filled_state_percent": {"Sb 5p": 68, "Ba 5d": 28, "Br 4p": 1, "the rest": 3}, "shares_of_the_lowest_empty_state_percent": {"Ba 5d": 97, "the rest": 3}}, "ground_state": {"method": "r²SCAN+rVV10", "program": "our DFT code", "energy_above_hull_meV_per_atom": 27, "magnetic_order": "none"}, "notes_on_the_results": {"notes": ["The highest energy at which Ba 5p holds most of the states is −13.06 eV, and the next band begins 5.05 eV above that."]}, "run_times": {"this_property": ["Our DFT code, r²SCAN+rVV10 single point with density of states, 2 runs (12 atoms, 4×4×4 k-mesh, 448-point k-mesh for the density of states): 71 to 81 s each on 16 vCPUs (Intel Xeon).", "Of these, the runs added for the analysis of the shells (methods run: r²SCAN+rVV10) used 19 vCPU-minutes.", "Of these, the runs added for the analysis of the band edges (methods run: r²SCAN+rVV10) used 22 vCPU-minutes.", "A calculation may also rest on runs that weren't added for it."]}}